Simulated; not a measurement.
{"fragment": "CCF3", "formula": "C2F3", "face": "Rh(100)", "about": "Part of a network of reactions for the thermal atomic layer deposition of Rh on itself. The slab was cut from the crystal at rev-vdW-DF2's lattice (a = 3.811 Å), and is 7.6 Å thick, with its lowest 60% of atoms held. In rev-vdW-DF2 its surface energy is 14% above that of the lowest face that was tried, (111). In rev-vdW-DF2's tests of this slab with Cl, CO and an adatom, a finer k-mesh than the energies' moved an energy of adsorption by up to 0.01 eV (0.6%), a wider cell (where the site was the same) by 0.007 eV (0.4%), and more held layers by 0.02 eV (1.1%), where the percentages are of those energies' mean size.", "method": "Plane-wave PAW DFT. rev-vdW-DF2 made the structures and vibrations, from starts that learned potentials proposed, and r²SCAN+rVV10, optB88-vdW and RPBE are single points on those structures. optB88-vdW is close kin to rev-vdW-DF2, so their agreement shows little, and RPBE has no dispersion, so it binds large fragments too weakly. A star marks what is adsorbed. Each fragment is alone in its cell on a clean face, where a film that grows is crowded and rough. Energies are electronic, with no zero-point energy unless they say so. The slab is Rh80, with its lowest 48 atoms held, in a cell of 1.16 nm² by 25 Å, with a dipole correction. Its k-mesh is 2×2 shifted for structures and 3×3 for energies, which are extrapolated from a Gaussian smearing of 0.2 eV. Each energy had a search for lower electronic states. rev-vdW-DF2's also tested for a magnet, and the other methods have spin only where it found one. Free molecules and solids were relaxed in rev-vdW-DF2 too, in cells and meshes of their own, and each method has one cutoff for them and the slab. Atoms count as bonded within 1.22 times the sum of their covalent radii plus 0.1 Å, and hollows of different stacking aren't told apart. Wavenumbers are with the slab held still, so by the reduced mass the stretch of a bond to one of its atoms is too low, by up to about half where that atom is much the lighter.", "search": "The learned potential PET-MAD relaxed 112 starts, which were made by docking it at random sites. It then tried 96 changes to the lowest. Another learned potential relaxed 144 more starts. DFT relaxed 2 of the proposed structures.", "known_errors": ["Against 9 binding energies of H, O and small molecules on Ru, Rh and Ir, derived from measurements, the mean absolute error was 0.33 eV (29% of the mean size) in rev-vdW-DF2, 0.49 (43%) in r²SCAN+rVV10, 0.33 (29%) in optB88-vdW and 0.29 (25%) in RPBE. In rev-vdW-DF2, all of them were too strong. RPBE's error is mostly that of NH₃ and two alkanes, which it binds too weakly or not at all. In rev-vdW-DF2, 7 differences between them of over 0.2 eV (0.61 on average) were 25% off, and 100% had the right sign. So rev-vdW-DF2 missed our pass mark (0.2 eV and 25%, with differences under 50% off and 85% right in sign). Trends between faces are barely tested. No measured case had a halogen, a precursor or a large ligand, or was on Mo or a compound.", "A random 75 early fragments were searched again, about three times as hard and from another seed. In rev-vdW-DF2 that found a state over 0.1 eV lower (3% of a mean formation energy) in 6 of them, by at most 0.8 eV. The larger ones among them had had about 50 to 65 starts on PET-MAD, where later ones have 112."], "first_starts_that_became_something_else_on_PET-MAD": {"CCF* + 2 F*": 3}, "formation_energy_eV": {"reaction": "2 CH4(g) + 3 HF(g) → CCF3* + 5.5 H2(g)", "rev-vdW-DF2": 2.67, "r²SCAN+rVV10": 2.68, "optB88-vdW": 2.65, "RPBE": 3.85, "range": "1.20 eV, 41% of their mean size (0.03 eV without RPBE)", "signs": "agree"}, "in_rev-vdW-DF2": {"bonded": "C to 4 Rh", "bonds_to_the_slab_Å": {"C1–Rh(s)": [2.1, 2.11, 2.11, 2.12]}, "own_bonds_Å": {"C1–C2": 1.52, "C2–F3": 1.36, "C2–F4": 1.36, "C2–F5": 1.36}, "bader_charge_e": -0.58, "bader_charges_e": {"C1": -0.41, "C2": 1.71, "F3": -0.63, "F4": -0.63, "F5": -0.63}, "work_function_eV": {"clean": 5.37, "with_it": 5.73}, "d_band_centre_of_the_bonded_atoms_when_clean_eV": -1.69, "largest_move_of_a_slab_atom_Å": 0.06, "wavenumbers_cm-1": "13 59 59 177 226 226 458 458 587 587 643 843 1038 1046 1128", "structure_Å": "C1 0.00 0.00 1.01; C2 0.00 0.01 2.53; F3 1.16 0.49 3.05; F4 -1.00 0.78 3.04; F5 -0.18 -1.24 3.05; Rh(s) 1.33 -1.32 0.05; Rh(s) 1.33 1.34 0.05; Rh(s) -1.33 -1.32 0.05; Rh(s) -1.33 1.34 0.05"}, "run_times": ["a search for a fragment's poses with the learned potential PET-MAD (85 atoms): 385 s on 16 vCPUs (Intel Xeon).", "relaxations with a learned potential, and not DFT (85 atoms): 12 s on one shared H100.", "rev-vdW-DF2 relaxation of a slab, 3 runs (80 to 85 atoms): 67 to 378 s each on 16 vCPUs (AMD EPYC, Intel Xeon).", "rev-vdW-DF2 single point on a slab, with a search for lower electronic states, 3 runs (80 to 85 atoms): 36 to 545 s each on 16 vCPUs (AMD EPYC, Intel Xeon).", "r²SCAN+rVV10 single point on a slab, with a search for lower electronic states, 2 runs (80 to 85 atoms): 157 to 234 s each on 16 vCPUs (AMD EPYC).", "optB88-vdW single point on a slab, with a search for lower electronic states, 2 runs (80 to 85 atoms): 61 to 129 s each on 16 vCPUs (AMD EPYC, Intel Xeon).", "RPBE single point on a slab, with a search for lower electronic states, 2 runs (80 to 85 atoms): 57 to 153 s each on 16 vCPUs (AMD EPYC, Intel Xeon).", "rev-vdW-DF2 force constants of an adsorbate by finite differences in the DFT code (85 atoms): 554 s on 16 vCPUs (AMD EPYC)."]}